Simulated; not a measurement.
{"formula": "TiN", "space_group": "Fm-3m", "property": "sound speeds, the Debye temperature, and rough estimates of the thermal conductivity", "method": {"name": "Christoffel's equation for sound, starting from the crystal as relaxed in vdW-DF3-opt2", "program": "VASP 6.6.1", "run_in": "vdW-DF3-opt2", "by_quantity": ["Debye temperature, longitudinal speed of sound, transverse speed of sound: vdW-DF3-opt2, from the elastic constants"], "in_general": "The elastic constants, from strained cells in the ground state's own method, give the speeds and the Debye temperature. Cahill's model gives the conductivity of a glass, and Slack's formula a rough one for the crystal, with no scattering calculated and the anharmonicity guessed from Poisson's ratio. In our test on 51 measured crystals, with r²SCAN's elastic constants, Slack's was typically off by a factor of 2.6, either way. The ground state's own program gives the stresses. Our own scripts fit the elastic constants to them, and apply the published formulas."}, "structure": {"cell": {"a": 4.222}, "sites": [["Ti", "4a", 0, 0, 0], ["N", "4b", 0.5, 0.5, 0.5]], "relaxed_in": "vdW-DF3-opt2", "starting_structure": "a measured one from the Crystallography Open Database"}, "values": {"longitudinal_sound_speed_of_a_polycrystal_in_km/s": 10.1, "shear_sound_speed_of_a_polycrystal_in_km/s": 6.02, "Debye_mean_of_the_sound_speeds_in_km/s": 6.63, "highest_sound_speed_in_any_direction_in_km/s": 10.74, "lowest_sound_speed_in_any_direction_in_km/s": 5.54, "acoustic_impedance_of_a_polycrystal_in_MRayl": 55.1, "Debye_temperature_from_the_elastic_constants_in_K": 935, "least_lattice_thermal_conductivity_at_300_K_by_Cahill's_model_in_W/(m_K)": 1.71, "lattice_thermal_conductivity_at_300_K_by_Slack's_formula_in_W/(m_K)": null}, "notes_on_the_results": {"notes": ["Sound, from the elastic constants by VASP's vdW-DF3-opt2: in a polycrystal 10.10 km/s lengthwise and 6.02 in shear, from a bulk modulus of 293 GPa, a shear modulus of 198 GPa and a density of 5.46 g/cm³. Its acoustic impedance is 55.1 MRayl.", "The three waves' speeds in km/s are 10.74, 5.54 and 5.54 along a. Over all directions they range from 5.54 to 10.74.", "Debye temperature: 935 K, from a mean speed of 6.63 km/s, which is over the single crystal's directions and weights the slowest waves most.", "Cahill's model gives 1.71 W/(m K) at 300 K for the conductivity that its lattice would have as a glass, which is roughly the least that it could have.", "In vdW-DF3-opt2 it is a metal, whose electrons carry and scatter heat, so Slack's estimate is left out."]}, "run_times": {"this_calculation": ["The learned potential PET-OMat, finite-difference Hessian to precondition DFT's relaxation, 2 runs (2 atoms): 1 s each on 4 vCPUs (AMD EPYC).", "VASP, vdW-DF3-opt2 relaxation in a fixed cell for the elastic constants, 2 runs (2 atoms, 27×27×27 k-mesh, 1 step): 99 s to 1.9 min each on 16 vCPUs.", "Together these used 57 vCPU-minutes."]}}